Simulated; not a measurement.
{"formula": "MgV3O6", "space_group": "P1", "property": "dielectric response", "method": {"name": "r²SCAN+U (U = 1 eV on V) finite displacements for the vibrations and the Born charges, by forces and Berry phases, and HSE06 perturbation theory for the electronic permittivity, at 0 K, in its magnetic order", "program": "dft", "known_error": "In our tests of this method on magnetic insulators in which HSE06 gave a value, most of them with a U, the electronic permittivity was typically 5% from the measured one (12 crystals, whose mean errors reached 10%), and the static one typically 7% (15, many measured at room temperature, whose mean errors reached 21%)."}, "notes": ["Perturbation theory here doesn't take r²SCAN with spin, so the electronic permittivity is HSE06's, on the same structure.", "The indices and the reflectance, at normal incidence, hold well below the gap and above the vibrations, and the polarisability is by Clausius and Mossotti's relation. A single permittivity is a mean over directions, and the single index and the reflectance follow from the mean electronic permittivity. The principal indices are listed lowest first, and the birefringence is their spread.", "Tensors have x along a and y in the plane of a and b, and a Born tensor is that of the atom at its site's listed position, with a row for each direction of the field. An element's sites are numbered in the structure's order.", "The listed frequencies are harmonic, at Γ and transverse, with each degenerate set given once. Stability away from Γ wasn't calculated.", "The static permittivity is for a cell that keeps its shape, so it leaves out any part from a piezoelectric strain.", "The remaining notes are on the crystal's structure and ground state.", "In our tests on oxides, the gap in r²SCAN with a U missed measured ones by 0.5 eV on average, and was about as often too wide as too narrow.", "r²SCAN+U can choose the wrong magnetic order, or give one to a crystal that really has none."], "caution": "Some of these results are doubtful; see the notes after them.", "values": {"static_permittivity": 12.2, "electronic_permittivity": 4.91, "ionic_permittivity": 7.3, "refractive_index": 2.22, "principal_refractive_indices": [2.125, 2.15, 2.368], "birefringence": 0.243, "reflectance_below_the_gap": 0.143, "electronic_polarisability_Å3_per_formula_unit": 15.2, "static_permittivity_tensor": [[11.8, -0.2, -0.1], [-0.2, 11.7, 0.8], [-0.1, 0.8, 13.1]], "electronic_permittivity_tensor": [[4.69, -0.2, -0.2], [-0.2, 5.17, 0.48], [-0.2, 0.48, 4.89]], "born_charges_e": [{"site": "Mg", "mean": 2.09, "tensor": [[1.74, 0.26, 0.04], [0.5, 2.07, 0.27], [0.2, 0.22, 2.46]]}, {"site": "V1", "mean": 4.24, "tensor": [[4.57, 0.17, 0.56], [0, 4.34, 0.92], [-0.19, 0.92, 3.82]]}, {"site": "V2", "mean": 3.03, "tensor": [[2.64, -0.25, 0.62], [-0.93, 2.03, -0.24], [0.3, -0.79, 4.42]]}, {"site": "V3", "mean": 3.22, "tensor": [[3.33, -0.41, -0.38], [0.02, 3.75, 0.08], [-0.5, 0.3, 2.58]]}, {"site": "O1", "mean": -2.28, "tensor": [[-2.84, 0, -1.59], [-0.24, -2.06, 0.76], [-0.5, 0, -1.95]]}, {"site": "O2", "mean": -1.93, "tensor": [[-1.66, -0.47, -0.23], [-0.9, -1.6, 0.42], [-1.02, 1.05, -2.53]]}, {"site": "O3", "mean": -2.0, "tensor": [[-2.41, 0.91, 0.3], [0.27, -1.54, 0.19], [0.45, -0.66, -2.06]]}, {"site": "O4", "mean": -2.39, "tensor": [[-1.4, -0.15, 0.06], [0.41, -3.38, -1.93], [0.51, -0.92, -2.39]]}, {"site": "O5", "mean": -1.41, "tensor": [[-1.13, -0.54, -0.05], [-0.09, -1.61, 0.04], [0.28, 0.13, -1.5]]}, {"site": "O6", "mean": -2.56, "tensor": [[-2.84, 0.47, 0.68], [0.95, -2.0, -0.52], [0.46, -0.25, -2.85]]}], "infrared_active_frequencies_cm-1": [130, 221, 233, 247, 267, 282, 305, 315, 337, 345, 361, 370, 401, 407, 432, 444, 458, 480, 484, 509, 541, 562, 581, 609, 618, 659, 666], "permittivity_that_each_adds": [0.03, 0.02, 0.21, 0.6, 0.15, 0.09, 0.82, 0.36, 0.16, 0.06, 0.26, 0.38, 0.06, 0.08, 0.44, 0.36, 0.16, 0.76, 0.39, 0.41, 0.59, 0.21, 0.5, 0.04, 0.06, 0.07, 0.03], "other_optical_frequencies_cm-1": [], "highest_polar_longitudinal_frequency_cm-1": 776}, "structure": {"cell": {"a": 5.068, "b": 4.995, "c": 5.375, "alpha": 105.96, "beta": 104.71, "gamma": 111.2}, "sites": [["Mg", "1a", 0, 0, 0], ["V", "1a", 0.4508, 0.5509, 0.5042], ["V", "1a", 0.6522, 0.3981, 0.9883], ["V", "1a", 0.8286, 0.2012, 0.4721], ["O", "1a", 0.0233, 0.4011, 0.2527], ["O", "1a", 0.2758, 0.3349, 0.6969], ["O", "1a", 0.4467, 0.2172, 0.2246], ["O", "1a", 0.6277, 0.9773, 0.6977], ["O", "1a", 0.746, 0.8005, 0.222], ["O", "1a", 0.8384, 0.5692, 0.7342]], "relaxed_in": "r²SCAN+U (U = 1 eV on V)", "starting_structure": "a calculated one from the Materials Project"}, "ground_state": {"method": "r²SCAN+U", "program": "dft", "energy_above_hull_meV_per_atom": 95, "magnetic_order": "ferromagnetic"}, "notes_on_the_results": {"notes": ["Of the 7.30 that the ions add to the mean permittivity, 0.82 comes from the vibration at 305 cm⁻¹ (kinetic energy 47% V, 34% O and 19% Mg), 0.76 from that at 480 cm⁻¹ (82% O) and 0.60 from that at 247 cm⁻¹ (37% V, 35% O and 28% Mg). The lowest vibration that adds 0.1 or more is at 233 cm⁻¹ (53% V, 28% Mg and 20% O), and adds 0.21. The polar vibrations' mean frequency, weighted by what each adds and taken over inverse squares, is 369 cm⁻¹.", "The lowest optical vibration's kinetic energy is 43% V, 37% Mg and 20% O, and the highest one's 94% O.", "Where the gap without exact exchange is narrow or closed, as it is here, HSE06's electronic permittivity can be far off.", "For comparison, the crystal was relaxed again and calculated wholly in PBEsol, with a U of 2.4 eV on V. Its volume there is 1.3% smaller. Its gap on the k-mesh is then 0.49 eV. That gives a mean electronic permittivity of 8.94 and a static one of 16.9, with the lowest vibration at 122 cm⁻¹. That relaxation, and any run in PBEsol with phonons or Berry phases, count in this record's times, but not in its values.", "The remaining notes are on the crystal's structure and ground state.", "Another structure of this formula, one from the Materials Project in space group P1 too but with its atoms arranged differently, lies 17 meV per atom below the crystal."]}, "run_times": {"this_property": ["r²SCAN+U finite-difference Γ-point phonons with their ground state (10 atoms, 360 k-points, spin-polarised): 52 min on 16 vCPUs (AMD EPYC).", "r²SCAN+U single point with Berry-phase polarisation, 61 runs (10 atoms, 448 k-points, spin-polarised): 71 s to 2.4 min each on 16 vCPUs (AMD EPYC), summing to 1.7 h.", "HSE06 single point (10 atoms, 80 k-points, spin-polarised): 6.3 min on 16 vCPUs (AMD EPYC).", "HSE06 DFPT permittivity and Born charges with their ground state (10 atoms, 80 k-points, spin-polarised): 23 min on 32 vCPUs (AMD EPYC).", "PBEsol+U single point (10 atoms, 96 k-points, spin-polarised): 10 s on 16 vCPUs (Intel Xeon).", "PBEsol+U single point, 5 runs (10 atoms, spin-polarised): from 5 s (48 k-points, light settings) to 46 s (392 k-points) on 4 vCPUs, summing to 1.8 min.", "PBEsol+U search for the lowest filling of the orbitals, 2 runs (10 atoms, 3×3×3 k-mesh, spin-polarised, light settings): 6 to 22 s each on 4 vCPUs (AMD EPYC 9R45).", "PBEsol+U relaxation (10 atoms, 180 k-points, spin-polarised, 9 steps): 39 s on 16 vCPUs (AMD EPYC).", "PBEsol+U single point with band energies (10 atoms, 392 k-points, bands at 586 k-points, spin-polarised): 2.8 min on 4 vCPUs (Intel Xeon 6975P-C).", "PBEsol+U single point with band energies (10 atoms, 392 k-points, bands at 22 k-points, spin-polarised): 21 s on 16 vCPUs (AMD EPYC).", "PBEsol+U DFPT Γ-point phonons, permittivity and Born charges with their ground state (10 atoms, 392 k-points, 8×8×8 k-mesh for the field's response in a reduced basis, 1,200-point k-mesh for the sum of the electric susceptibility, spin-polarised): 48 min on 16 vCPUs (AMD EPYC).", "Together these used 69 vCPU-hours."]}}